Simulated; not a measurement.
{"formula": "BiSc6Se4", "space_group": "Cmcm", "property": "relaxed structure and formation energy", "method": {"name": "r²SCAN", "program": "dft", "known_error": "On compounds other than oxides and halides in our tests, it missed measured formation enthalpies by 0.06 eV per atom and volumes by 1.6% on average. Its competing phases and elements may have used any of our builds. Put on one zero, their energies agreed within 0.13 meV per atom in nine of ten, but about one magnetic run in fifty ended in another state."}, "notes": ["A learned potential took the relaxation's first steps, and DFT finished it. No distortion of lower symmetry was looked for, except any that an order of spins or orbitals brings, so the crystal may be unstable against one.", "The values with spin–orbit coupling rest on a further run, with no atom moved. All the others leave it out.", "The hull is built from a list of measured and predicted phases of these elements, in the same method. Most of those were relaxed by a learned potential and then loosely by DFT, which in a few left the potential's cell as it was.", "In our tests the cohesive energies of 22 transition metals missed by 0.4 eV per atom on average, and a compound carries its elements' errors in proportion.", "Without spin–orbit coupling, which lowers free atoms of Tl, Pb, Bi and Po, the cohesive energy is too high.", "The states at the Fermi level are averaged over about 0.1 eV.", "A label such as Sc1 counts that element's sites, in the structure's order.", "Our list of phases has no other structure of this formula, so none was compared."], "structure": {"cell": {"a": 3.88, "b": 12.627, "c": 19.507}, "sites": [["Bi", "4c", 0, 0.1736, 0.25], ["Sc", "4a", 0, 0, 0], ["Sc", "4c", 0, 0.8507, 0.25], ["Sc", "8f", 0, 0.2681, 0.0958], ["Sc", "8f", 0, 0.453, 0.6633], ["Se", "8f", 0, 0.0877, 0.6232], ["Se", "8f", 0, 0.3586, 0.5387]], "relaxed_in": "r²SCAN", "before_relaxation": {"source": "a calculated one from the Alexandria database", "space_group": "Cmcm", "cell": {"a": 3.9, "b": 12.623, "c": 19.597}, "sites": [["Bi", "4c", 0, 0.1715, 0.25], ["Sc", "4a", 0, 0, 0], ["Sc", "4c", 0, 0.8508, 0.25], ["Sc", "8f", 0, 0.2684, 0.0957], ["Sc", "8f", 0, 0.4543, 0.6622], ["Se", "8f", 0, 0.0883, 0.623], ["Se", "8f", 0, 0.3581, 0.5382]]}}, "values": {"formation_energy_eV_per_atom": -1.47, "energy_above_hull_meV_per_atom": 45, "cohesive_energy_eV_per_atom": 4.79, "band_gap_eV": 0.0, "states_at_fermi_level_per_eV_per_atom": 0.71, "unenhanced_sommerfeld_coefficient_mJ_per_K2_per_mol_of_atoms": 1.68, "density_g_per_cm3": 5.52, "volume_Å3_per_atom": 21.72, "magnetic_order": "none", "formation_energy_with_spin_orbit_eV_per_atom": -1.461, "band_gap_with_spin_orbit_eV": 0.0, "states_at_fermi_level_with_spin_orbit_per_eV_per_atom": 0.71, "dimensions_of_bonding": 3, "is_polar": false, "nearest_neighbours_Å": {"Sc–Se": 2.59, "Bi–Sc": 2.96}, "neighbours": {"Bi": "8 Sc (2 at 2.96, 4 at 3.03 and 2 at 3.24 Å)", "Sc1": "6 Se (2 at 2.65 and 4 at 2.74 Å) [ScSe₆ octahedron]", "Sc2": "2 Se at 2.59 Å (145° apart), 2 Bi at 2.96 Å and 4 Sc at 3.57 Å", "Sc3": "5 Se (2 at 2.71, 2 at 2.75 and 1 at 2.86 Å), 1 Bi at 3.24 Å and 8 Sc at 3.65 to 3.88 Å", "Sc4": "3 Se (2 at 2.70 and 1 at 2.71 Å), 2 Bi at 3.03 Å and 5 Sc (1 at 3.38, 2 at 3.57 and 2 at 3.65 Å)", "Se1": "6 Sc at 2.59 to 2.71 Å", "Se2": "6 Sc at 2.71 to 2.86 Å"}, "shortest_distances_of_other_pairs_Å": {"Bi–Bi": 3.88}, "lowest_mixture_of_other_formulas": [{"formula": "ScSe", "space_group": "P6_3/mmc", "share_of_atoms": 0.727, "formation_energy_eV_per_atom": -1.836, "structure_is_by_analogy": true}, {"formula": "Sc2Bi", "space_group": "P4/nmm", "share_of_atoms": 0.273, "formation_energy_eV_per_atom": -0.66, "structure_is_by_analogy": true}], "energy_above_that_mixture_meV_per_atom": 45}, "notes_on_the_results": {"notes": ["Through its 2 to 6 Se, each Sc shares edges with 0 to 12 Sc, and corners with 6 to 10 Sc (Sc–Se–Sc 84 to 177°). That count leaves out Bi.", "The formation energy is relative to rhombohedral Bi, hcp Sc (ferromagnetic in r²SCAN, unlike the real metal; the moments lower that metal by about 40 meV per Sc atom) and trigonal Se.", "The ScSe in the mixture lies 33 meV per atom below a measured form, which is in space group Fm-3m (COD 1537916).", "No lower state came from starting with parallel or opposed spins. The first, coarse run had moments, which died in the relaxation."]}, "run_times": {"relaxation_and_ground_state": ["The learned potential PET-MAD, first guess at the structure, which DFT may not use (22 atoms): 13 s on 4 vCPUs (AMD EPYC).", "r²SCAN single point (22 atoms, 24 k-points, spin-polarised): 33 s on 4 vCPUs (AMD EPYC).", "r²SCAN single point, 12 runs: from 7 s (22 atoms, 96 k-points, light settings) to 2.1 min (44 atoms, 48 k-points, spin-polarised, light settings) on 16 vCPUs (AMD EPYC), summing to 6.9 min.", "r²SCAN relaxation, 2 runs (22 atoms, 80 k-points, spin-polarised, 5 steps): 65 to 93 s each on 16 vCPUs (AMD EPYC).", "r²SCAN single point with band energies (22 atoms, 120 k-points, bands at 101 k-points): 33 s on 16 vCPUs (AMD EPYC).", "r²SCAN single point with density of states (22 atoms, 54 k-points, 432-point k-mesh for the density of states): 22 s on 16 vCPUs (AMD EPYC).", "r²SCAN+SOC single point with density of states (22 atoms, 54 k-points, 432-point k-mesh for the density of states): 78 s on 16 vCPUs (AMD EPYC).", "Together these used 3.2 vCPU-hours."]}}